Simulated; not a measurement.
{"formula": "C20H42S2", "space_group": "P-1", "property": "spin–orbit splittings at the band edges", "method": {"name": "r²SCAN with spin–orbit coupling", "program": "dft", "known_error": "In our tests on 11 semiconductors with no atom heavier than tellurium, r²SCAN's split-off energies were typically 5% under the measured ones (in Carrier and Wei, arXiv:cond-mat/0403409), while its gaps are usually too narrow, and its spin splittings have had only one test against measurement (Sakano et al., arXiv:1205.3005)."}, "notes": ["The bands, and so the gap, were made self-consistent with spin–orbit coupling, with no atom moved.", "The crystal has an inversion, which with time reversal keeps every level twofold, so no band's spins are split.", "Coordinates of k are in the reciprocal axes of the conventional cell.", "The remaining notes are on the crystal's structure and ground state.", "In a crystal of molecules, the gap in r²SCAN+rVV10 was typically 35 to 45% narrower than by G₀W₀ in our tests."], "values": {"r²SCAN_gap_without_the_coupling_eV": 4.7, "r²SCAN_gap_with_the_coupling_eV": 4.7, "valence_top_at": "zone-boundary point k = (0.5, 0.5, 0.5)", "conduction_bottom_at": "Γ", "valence_spin_splitting_meV": 0, "valence_spin_splitting_coefficient_α_eV_Å": 0, "conduction_spin_splitting_meV": 0, "conduction_spin_splitting_coefficient_α_eV_Å": 0}, "structure": {"cell": {"a": 3.978, "b": 5.195, "c": 23.574, "alpha": 86.84, "beta": 87, "gamma": 87.79}, "sites": [["C", "2i", 0.0284, 0.4631, 0.1408], ["C", "2i", 0.0458, 0.3716, 0.487], ["C", "2i", 0.08, 0.2811, 0.8338], ["C", "2i", 0.1702, 0.5031, 0.08], ["C", "2i", 0.1954, 0.4002, 0.4263], ["C", "2i", 0.2266, 0.3125, 0.7729], ["C", "2i", 0.2871, 0.1433, 0.4004], ["C", "2i", 0.3225, 0.056, 0.747], ["C", "2i", 0.4364, 0.1719, 0.3396], ["C", "2i", 0.471, 0.0849, 0.6863], ["H", "2i", 0.0197, 0.4108, 0.9479], ["H", "2i", 0.0158, 0.5097, 0.3996], ["H", "2i", 0.0435, 0.4192, 0.7464], ["H", "2i", 0.1373, 0.8432, 0.165], ["H", "2i", 0.1786, 0.7453, 0.5121], ["H", "2i", 0.1852, 0.6646, 0.8582], ["H", "2i", 0.0672, 0.0776, 0.0525], ["H", "2i", 0.0629, 0.0263, 0.4013], ["H", "2i", 0.1001, 0.937, 0.7481], ["H", "2i", 0.2189, 0.363, 0.1668], ["H", "2i", 0.2253, 0.2619, 0.5137], ["H", "2i", 0.2652, 0.1781, 0.8604], ["H", "2i", 0.2563, 0.281, 0.313], ["H", "2i", 0.2904, 0.1937, 0.6597], ["H", "2i", 0.3791, 0.6345, 0.0777], ["H", "2i", 0.4197, 0.5171, 0.4254], ["H", "2i", 0.4482, 0.4323, 0.7716], ["H", "2i", 0.3053, 0.7975, 0.3148], ["H", "2i", 0.3397, 0.7107, 0.6613], ["H", "2i", 0.4669, 0.0338, 0.427], ["H", "2i", 0.5039, 0.9487, 0.7738], ["S", "2i", 0.3504, 0.2128, 0.0487]], "relaxed_in": "r²SCAN+rVV10", "starting_structure": "a measured one from the Crystallography Open Database"}, "ground_state": {"method": "r²SCAN+rVV10", "program": "dft", "energy_above_hull_meV_per_atom": 37, "magnetic_order": "none"}, "notes_on_the_results": {"notes": ["Without the coupling, neither edge is a threefold level that lies clear of the other bands, so no split-off energy is given.", "The remaining notes are on the crystal's structure and ground state.", "Its volume ends 10% smaller than in the measured structure from which it began. The calculation leaves out thermal and zero-point expansion."]}, "run_times": {"this_property": ["r²SCAN single point, 2 runs (64 atoms): 7 s (24 k-points) and 13 s (80 k-points) on 16 vCPUs (AMD EPYC).", "r²SCAN single point with band energies, 2 runs (64 atoms, 24 k-points): 12 s (bands at 42 k-points) and 13 s (bands at 82 k-points) on 16 vCPUs (AMD EPYC).", "r²SCAN+SOC single point with band energies (64 atoms, 24 k-points, with a search for the band edges over many further k-points): 24 s on 16 vCPUs (Intel Xeon).", "Together these used 18 vCPU-minutes."]}}